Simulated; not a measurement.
{"formula": "Rb3TlOs2O8", "space_group": "P-3m1", "property": "Bader charges", "method": {"name": "r²SCAN, with Bader's analysis of the density", "program": "our DFT code", "known_error": "In our tests on over 100 crystals, our DFT code's and VASP's mean charges of an element differed by 0.01 e in the median, and by about 0.3 e at most, in perchlorates, where our DFT code's match a calculation with all the electrons."}, "notes": ["A Bader charge is not an oxidation state: in a salt it's usually smaller, and in an alloy it also counts how the atoms share the space.", "Our own script averages the atoms' charges, and gives any maximum of the density on a bond between two like atoms of a non-metal or metalloid to those atoms.", "The values leave out spin–orbit coupling.", "The remaining notes are on the crystal's structure and ground state.", "With spin–orbit coupling a gap in r²SCAN is usually too narrow, so it needn't be nearer the real one than the gap without.", "The magnetic orders were compared without spin–orbit coupling, which is strong on Os, and can change which is lowest.", "r²SCAN can choose the wrong magnetic order, or give one to a crystal that really has none."], "caution": "The crystal's structure or ground state is in some doubt; see the notes after the results.", "values": {"mean_charges_e": {"Rb": 0.88, "Tl": 0.84, "Os": 2.29, "O": -1.01}, "mean_basin_volumes_Å3": {"Rb": 26.9, "Tl": 26.6, "Os": 14.5, "O": 18.3}}, "structure": {"cell": {"a": 6.288, "c": 8.256}, "sites": [["Rb", "1a", 0, 0, 0], ["Rb", "2d", "1/3", "2/3", 0.3472], ["Tl", "1b", 0, 0, 0.5], ["Os", "2d", "1/3", "2/3", 0.8071], ["O", "2d", "1/3", "2/3", 0.0208], ["O", "6i", 0.1819, 0.8181, 0.7188]], "relaxed_in": "r²SCAN", "starting_structure": "a calculated one from the Alexandria database"}, "ground_state": {"method": "r²SCAN", "program": "our DFT code", "energy_above_hull_meV_per_atom": 79, "magnetic_order": "antiferromagnetic"}, "notes_on_the_results": {"notes": ["The remaining notes are on the crystal's structure and ground state.", "Without a U, the gap in r²SCAN of a compound with moments on an open d shell can be several times too narrow."]}, "run_times": {"this_property": ["Our DFT code, r²SCAN single point with Bader charges (28 atoms, 72 k-points, spin-polarised): 59 s on 16 vCPUs (Intel Xeon)."]}}